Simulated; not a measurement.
{"formula": "Si2ON2", "space_group": "Cmc2_1", "property": "a dopant's or impurity's charge states, levels and formation energy", "of": {"defect": "P on Si's site"}, "series": ["Guests on Si's site in Si2ON2 (Cmc2_1)", "P on Si's site in different crystals"], "results": {"r²SCAN": {"method": {"name": "r²SCAN supercell at one k-point, searched from several starting structures in PBEsol, corrected for its size, and set against HSE06's band edges, with the energies of the states that are stable or nearly so from a larger supercell of 160 atoms", "program": "VASP 6.6.1 for the supercells and the alignment of the band edges, and our DFT code for the host's permittivities, gap in HSE06 and competing phases, with our own scripts for the search, the relaxations and the size correction", "known_error": "As it's run here, 16 levels of single donors were 0.12 eV from measured ones on average, or 39% of their mean depth. It gave no value for 4 more, which may be the harder ones. The tests of the method as it's run here weren't blind: the calculation, and our rules for which values count, were refined after results on those cases had been seen, though nothing was fitted to them. With earlier builds and no larger supercell, a blind test missed our pass mark on 20 donors, whose depths were 0.15 eV from measured ones on average (75% of the mean depth). Formation energies were checked only for 8 interstitial 3d metals in Si, and were 0.43 eV (16%) from measured ones on average, and mostly too low.", "formation_energies": "They are VASP's, all raised by 0.08 eV, which is our DFT code's difference from it on single points at a charge of +1, each with its own elements. That is because VASP's PAW files here are lighter. At a charge of −5 the shifted energy still lies about 0.22 eV above our DFT code's."}, "values": {"host_band_gap_in_HSE06_eV": 6.62, "stable_charges": [1, -1, -3], "further_charges_may_be_stable": true, "transition_levels": [{"charges": "+1/-1", "above_valence_band_eV": 4.72, "below_conduction_band_eV": 1.9}, {"charges": "-1/-3", "above_valence_band_eV": 5.9, "below_conduction_band_eV": 0.71}], "formation_energy_with_fermi_level_at_valence_band_top_eV": {"+1": -1.96, "0": 3.38, "-1": 7.48, "-2": 13.85, "-3": 19.28}, "formation_energy_with_fermi_level_in_mid_gap_eV": 1.35, "growth_for_these_energies": {"favours_the_defect": "most", "chemical_potentials_from_elements_at_0_K_eV": {"P": 0.0, "Si": -1.69}, "in_equilibrium_with": ["N₂ gas at 1000 K and 1 bar", "elemental P", "solid SiO₂ from the Materials Project"]}, "capture_of_a_carrier": {"charge_before": -3, "captures": "hole", "zero_phonon_line_eV": 5.43, "relaxation_energy_eV": 1.26, "mean_phonon_energy_meV": 69, "huang_rhys_factor": 18.2, "classical_barrier_to_nonradiative_capture_eV": 3.45, "emission_peak_if_radiative_eV": 4.17, "emission_width_at_300_K_eV": 0.74}}, "bader_charges": {"method": "Bader's partition of r²SCAN's density in our DFT code, on VASP's structures and spins, in units of e. They are usually much smaller than formal charges.", "by_the_cell's_charge": {"+1": {"guest": 3.73, "atom_that_it_replaces": 3.26, "nearest_neighbours": [{"element": "O", "count": 1, "mean_charge": -1.65, "in_the_perfect_crystal": -1.7}, {"element": "N", "count": 3, "mean_charge": -2.33, "in_the_perfect_crystal": -2.41}]}, "−1": {"guest": 2.18, "atom_that_it_replaces": 3.26, "nearest_neighbours": [{"element": "O", "count": 1, "mean_charge": -1.65, "in_the_perfect_crystal": -1.7}, {"element": "N", "count": 2, "mean_charge": -2.3, "in_the_perfect_crystal": -2.41}]}, "−3": {"guest": 0.77, "atom_that_it_replaces": 3.26, "nearest_neighbours": [{"element": "N", "count": 2, "mean_charge": -2.29, "in_the_perfect_crystal": -2.41}]}, "−5": {"guest": -0.61, "atom_that_it_replaces": 3.26, "nearest_neighbours": [{"element": "N", "count": 1, "mean_charge": -2.3, "in_the_perfect_crystal": -2.41}]}}}, "second_code": {"method": "Our DFT code repeated the stable states in r²SCAN as single points on VASP's structures and spins, with its own PAW files and its own energies of the elements. It then searched each for a lower electronic state, with the spin free and the atoms held. The structures, the band edges, any change in a larger supercell and any hydrogen-like estimate are taken from the first calculation, so those aren't checked.", "levels_above_valence_band": {"(+1/−1)": {"VASP_eV": 4.72, "dft_eV": 4.68, "difference_as_percent_of_the_gap": -0.5}, "(−1/−3)": {"VASP_eV": 5.9, "dft_eV": 5.88, "difference_as_percent_of_the_gap": -0.3}}, "formation_energy_from_the_elements_in_mid_gap": {"VASP_eV": 2.96, "dft_eV": 3.04, "difference_as_percent": 2.8}, "search_by_charge": {"+1": "It found no state more than 0.05 eV lower.", "−1": "It found no state more than 0.05 eV lower.", "−3": "It found no state more than 0.05 eV lower.", "−5": "It found no state more than 0.05 eV lower."}}, "g0w0": {"method": "Our DFT code ran G₀W₀ from r²SCAN, without spin–orbit coupling, on the host's own cell, with a k-mesh of 3×3×3, and on the defect's closed shells, with the supercell's 80 sites and one k-point. A closed shell's quasiparticle gives the level with the atoms held, and our own code corrects that for the cell's size, taking its charge as a point. VASP's energy of the relaxation that follows is added where an electron leaves, and subtracted where one arrives. A level that takes several electrons at once is the mean of its steps. These levels weren't converged in the cell's size or checked against measurements, and a d or f level can depend strongly on the functional from which G₀W₀ starts.", "host's_gap_eV": 7.62, "levels": {"(+1/−1)": {"r²SCAN's_level_as_percent_of_HSE06's_gap": 71, "G₀W₀'s_level_above_its_valence_band_eV": 5.26, "as_percent_of_its_gap": 69, "steps": [{"from_charge": 1, "to_charge": 0, "G₀W₀'s_level_with_the_atoms_held_eV": 7.41, "r²SCAN's_relaxation_energy_eV": 1.39, "change_in_a_larger_supercell_eV": 0.1}, {"from_charge": -1, "to_charge": 0, "G₀W₀'s_level_with_the_atoms_held_eV": 2.13, "r²SCAN's_relaxation_energy_eV": 2.37, "change_in_a_larger_supercell_eV": -0.09}]}}}}, "HSE06": {"method": {"name": "HSE06 supercell at one k-point, with the atoms relaxed from where r²SCAN left them after a search in PBEsol, and corrected for its size, with r²SCAN's changes of energy in a larger supercell of 160 atoms", "program": "Our DFT code, after the semilocal runs in VASP 6.6.1, with our own scripts for the search, the relaxations and the size correction", "known_error": "As it's run here, 19 levels of single donors were 0.10 eV from measured ones on average, or 32% of their mean depth. It gave no value for 1 more, which may be the harder ones. The tests of the method as it's run here weren't blind: the calculation, and our rules for which values count, were refined after results on those cases had been seen, though nothing was fitted to them. With an earlier build of VASP, no larger supercell and the atoms held, a blind test missed our pass mark on 20 donors, whose depths were 0.13 eV from measured ones on average (59% of the mean depth)."}, "values": {"host_band_gap_eV": 6.6, "stable_charges": null, "transition_levels": [{"charges": "+1/-1", "above_valence_band_eV": 4.67, "below_conduction_band_eV": 1.92}, {"charges": "-1/-3", "above_valence_band_eV": 5.85, "below_conduction_band_eV": 0.75}, {"charges": "-3/-5", "above_valence_band_eV": null, "below_conduction_band_eV": null}]}, "second_code": {"method": "For a random sample, VASP repeated this study in HSE06 with its own PAW files, from the same structures of r²SCAN's, which it relaxed. It shares the host's gap, the step from the supercell's k-point to the valence-band top, the permittivity and r²SCAN's changes in a larger supercell. It tried only the spins that r²SCAN had, and made no search for a lower state.", "levels_above_valence_band": {"(+1/−1)": {"dft_eV": 4.67, "VASP_eV": 4.68, "difference_as_percent_of_the_gap": 0.2}, "(−1/−3)": {"dft_eV": 5.85, "VASP_eV": 5.87, "difference_as_percent_of_the_gap": 0.3}}, "formation_energy_from_the_elements_in_mid_gap": {"dft_eV": 2.95, "VASP_eV": 2.9, "difference_as_percent": -1.5}}}, "DD-RSH-CAM": {"method": {"name": "DD-RSH-CAM supercell at one k-point, with the atoms relaxed from where r²SCAN left them after a search in PBEsol, and corrected for its size, with r²SCAN's changes of energy in a larger supercell of 160 atoms", "program": "Our DFT code, after the semilocal runs in VASP 6.6.1, with our own scripts for the search, the relaxations and the size correction", "known_error": "As it's run here, 20 levels of single donors were 0.15 eV from measured ones on average, or 50% of their mean depth, and mostly too deep. The tests of the method as it's run here weren't blind: the calculation, and our rules for which values count, were refined after results on those cases had been seen, though nothing was fitted to them. With an earlier build of VASP, no larger supercell and the atoms held, a blind test missed our pass mark on 17 donors, whose depths were 0.19 eV from measured ones on average (79% of the mean depth)."}, "values": {"host_band_gap_eV": 8.13, "stable_charges": null, "transition_levels": [{"charges": "+1/-1", "above_valence_band_eV": 5.79, "below_conduction_band_eV": 2.34}, {"charges": "-1/-3", "above_valence_band_eV": 7.17, "below_conduction_band_eV": 0.96}, {"charges": "-3/-5", "above_valence_band_eV": null, "below_conduction_band_eV": null}]}, "second_code": {"method": "For a random sample, VASP repeated this study in DD-RSH-CAM with its own PAW files, from the same structures of r²SCAN's, which it relaxed. It shares the host's gap, the step from the supercell's k-point to the valence-band top, the permittivity and r²SCAN's changes in a larger supercell. It tried only the spins that r²SCAN had, and made no search for a lower state.", "levels_above_valence_band": {"(+1/−1)": {"dft_eV": 5.79, "VASP_eV": 5.83, "difference_as_percent_of_the_gap": 0.5}, "(−1/−3)": {"dft_eV": 7.17, "VASP_eV": 7.22, "difference_as_percent_of_the_gap": 0.6}}}}}, "agreement": "This defect has no settled list of stable charges in HSE06 or DD-RSH-CAM, so the functionals aren't compared on those, or on whether it has donor or acceptor levels. Of the levels that can be compared, (−1/−3) differs most: r²SCAN, HSE06 and DD-RSH-CAM put it 89%, 89% and 88% of the way up their gaps, and differ by 1% of the gap. Levels that aren't settled in HSE06 and DD-RSH-CAM are left out of this comparison, and may differ more. These results aren't independent: the hybrids start from r²SCAN's structures and spins, or from each other's, and try no other charge, and r²SCAN takes HSE06's band edges.", "formation_energy_from_the_elements_in_mid_gap": {"about": "The guest comes from its element at 0 K, and any atom that it replaces returns to its own, so no compound limits their chemical potentials. The Fermi level is in the middle of HSE06's gap, and each method has its own lowest charge there. The elements have r²SCAN's structures and magnetic orders in each method, but for weak moments and moves worth under 0.05 eV, and any change that r²SCAN found in a larger supercell is added in each. Unless it's noted otherwise, the r²SCAN and rev-vdW-DF2 values are VASP's, shifted by our DFT code's difference from it on single points in r²SCAN. The HSE06 value comes from the same code and supercells as its levels, with no dispersion forces. The rev-vdW-DF2 value comes from single points in VASP on r²SCAN's structures and spins, at each charge within 0.5 eV of the lowest in r²SCAN. HSE06's and rev-vdW-DF2's formation energies haven't been checked against measurements.", "r²SCAN": {"program": "VASP, shifted towards our DFT code", "charge": 1, "energy_eV": 3.04}, "HSE06": {"program": "our DFT code", "charge": 1, "energy_eV": 2.95, "by_charge_with_fermi_level_at_valence_band_top_eV": {"+1": -0.35, "−1": 8.99, "−3": 20.69}}, "rev-vdW-DF2": {"program": "VASP, shifted towards our DFT code", "charge": 1, "energy_eV": 3.07}, "agreement": {"on_the_sign": "they agree", "spread_eV": 0.12, "spread_as_percent_of_the_mean_size": 4}}, "explaining_quantities": {"about": "These are for the first supercell, and the charges that came out stable, except those whose energy is only an estimate. Each functional relaxes from the last one's structure, and stops once it's predicted to gain under 8 meV more (16 in r²SCAN, after its first step), so distances may be a few hundredths of an Å off its own minimum, or still the last one's. One k-point can split bonds that should be equal, by as much as 6% for a soft centre in a narrow gap, and so a splitting of that size doesn't show a real distortion. A guest's move off its site may be false too. Orbitals are Kohn–Sham ones at the supercell's one k-point, which misses the band edges, and count from that functional's own valence-band top with no correction for the cell's charge, so they aren't transition levels. The nearest atoms needn't all be bonded.", "host_band_edges_on_r²SCAN's_structure_with_the_mean_potentials_aligned": {"r²SCAN": {"valence_band_top_eV": 0.0, "conduction_band_bottom_eV": 5.63}, "HSE06": {"valence_band_top_eV": -0.72, "conduction_band_bottom_eV": 5.9}}, "host_static_permittivity_in_r²SCAN_principal_values": [5.4, 6.1, 6.5], "r²SCAN": {"moments_and_shares": "within VASP's atomic spheres", "nearest_atoms_of_the_replaced_atom_Å": {"O": [1.62], "N": [1.72, 1.72, 1.73]}, "by_charge": {"+1": {"no_atom_moved_in_this_functional": true, "nearest_atoms_Å": {"O": [1.56], "N": [1.64, 1.64, 1.65]}, "guest_off_its_site_Å": 0.04, "largest_move_of_a_host_atom_Å": 0.12, "the_cell's_moment_μB": 0, "highest_filled_orbital": {"eV": -0.17, "percent_on_the_guest": 0}, "lowest_empty_orbital": {"eV": 5.96, "percent_on_the_guest": 8}}, "-1": {"nearest_atoms_Å": {"O": [1.6], "N": [1.75, 1.77], "Si": [2.68]}, "guest_off_its_site_Å": 1.18, "largest_move_of_a_host_atom_Å": 0.4, "the_cell's_moment_μB": 0, "highest_filled_orbital": {"eV": 1.51, "percent_on_the_guest": 34}, "lowest_empty_orbital": {"eV": 6.19, "percent_on_the_guest": 5}}, "-3": {"nearest_atoms_Å": {"N": [1.74, 1.84], "Si": [2.26], "O": [2.35]}, "guest_off_its_site_Å": 0.59, "largest_move_of_a_host_atom_Å": 1.65, "the_cell's_moment_μB": 0, "highest_filled_orbital": {"eV": 2.84, "percent_on_the_guest": 42}, "lowest_empty_orbital": {"eV": 5.38, "percent_on_the_guest": 28}}, "-5": {"is_settled": false, "nearest_atoms_Å": {"N": [1.8, 2.42], "Si": [2.24, 2.3]}, "guest_off_its_site_Å": 2.38, "largest_move_of_a_host_atom_Å": 1.1, "the_cell's_moment_μB": 0, "highest_filled_orbital": {"eV": 1.91, "percent_on_the_guest": 23}, "lowest_empty_orbital": {"eV": 6.08, "percent_on_the_guest": 14}}}}, "HSE06": {"moments_and_shares": "Hirshfeld's and Voronoi's, in our DFT code", "nearest_atoms_of_the_replaced_atom_Å": {"O": [1.62], "N": [1.72, 1.72, 1.73]}, "by_charge": {"+1": {"is_settled": false, "no_atom_moved_in_this_functional": true, "nearest_atoms_Å": {"O": [1.55], "N": [1.64, 1.64, 1.65]}, "guest_off_its_site_Å": 0.04, "largest_move_of_a_host_atom_Å": 0.12, "the_cell's_moment_μB": 0, "highest_filled_orbital": {"eV": -0.19, "percent_on_the_guest": 0}, "lowest_empty_orbital": {"eV": 6.93, "percent_on_the_guest": 5}}, "-1": {"is_settled": false, "nearest_atoms_Å": {"O": [1.6], "N": [1.75, 1.77], "Si": [2.66]}, "guest_off_its_site_Å": 1.2, "largest_move_of_a_host_atom_Å": 0.37, "the_cell's_moment_μB": 0, "highest_filled_orbital": {"eV": 1.51, "percent_on_the_guest": 39}, "lowest_empty_orbital": {"eV": 7.14, "percent_on_the_guest": 6}}, "-3": {"is_settled": false, "nearest_atoms_Å": {"N": [1.74, 1.83], "Si": [2.28], "O": [2.34]}, "guest_off_its_site_Å": 0.57, "largest_move_of_a_host_atom_Å": 1.63, "the_cell's_moment_μB": 0, "highest_filled_orbital": {"eV": 3.06, "percent_on_the_guest": 42}, "lowest_empty_orbital": {"eV": 6.39, "percent_on_the_guest": 23}}, "-5": {"is_settled": false, "nearest_atoms_Å": {"N": [1.8, 2.41], "Si": [2.25, 2.32]}, "guest_off_its_site_Å": 2.39, "largest_move_of_a_host_atom_Å": 1.09, "the_cell's_moment_μB": 0, "highest_filled_orbital": {"eV": 2.07, "percent_on_the_guest": 38}, "lowest_empty_orbital": {"eV": 6.98, "percent_on_the_guest": 16}}}}, "DD-RSH-CAM": {"moments_and_shares": "Hirshfeld's and Voronoi's, in our DFT code", "nearest_atoms_of_the_replaced_atom_Å": {"O": [1.61], "N": [1.72, 1.72, 1.73]}, "by_charge": {"+1": {"is_settled": false, "nearest_atoms_Å": {"O": [1.54], "N": [1.63, 1.64, 1.64]}, "guest_off_its_site_Å": 0.04, "largest_move_of_a_host_atom_Å": 0.12, "the_cell's_moment_μB": 0, "highest_filled_orbital": {"eV": -0.21, "percent_on_the_guest": 0}, "lowest_empty_orbital": {"eV": 8.52, "percent_on_the_guest": 2}}, "-1": {"is_settled": false, "nearest_atoms_Å": {"O": [1.58], "N": [1.74, 1.76], "Si": [2.67]}, "guest_off_its_site_Å": 1.18, "largest_move_of_a_host_atom_Å": 0.32, "the_cell's_moment_μB": 0, "highest_filled_orbital": {"eV": 1.79, "percent_on_the_guest": 46}, "lowest_empty_orbital": {"eV": 8.73, "percent_on_the_guest": 3}}, "-3": {"is_settled": false, "nearest_atoms_Å": {"N": [1.74, 1.83], "Si": [2.28], "O": [2.34]}, "guest_off_its_site_Å": 0.59, "largest_move_of_a_host_atom_Å": 1.64, "the_cell's_moment_μB": 0, "highest_filled_orbital": {"eV": 3.39, "percent_on_the_guest": 44}, "lowest_empty_orbital": {"eV": 8.07, "percent_on_the_guest": 22}}, "-5": {"is_settled": false, "nearest_atoms_Å": {"N": [1.79, 2.42], "Si": [2.24, 2.32]}, "guest_off_its_site_Å": 2.39, "largest_move_of_a_host_atom_Å": 1.09, "the_cell's_moment_μB": 0, "highest_filled_orbital": {"eV": 2.26, "percent_on_the_guest": 43}, "lowest_empty_orbital": {"eV": 8.64, "percent_on_the_guest": 15}}}}}, "structure": {"host": {"relaxed_in": "r²SCAN", "relaxed_by": "our DFT code", "cell": {"a": 8.885, "b": 5.501, "c": 4.856}, "sites": [["Si", "8b", 0.1768, 0.1507, 0], ["O", "4a", 0, 0.2111, 0.0515], ["N", "8b", 0.2182, 0.1241, 0.6551]], "starting_structure": "a measured one from the Crystallography Open Database"}, "defect_in_r²SCAN": {"supercell_vectors_Å": [[8.885, -5.501, 0.0], [-8.885, -5.501, 0.0], [0.0, -5.501, -9.712]], "the_16_nearest_atoms_from_the_guest_by_charge_Å": {"+1": [["O", -1.52, 0.26, 0.21], ["N", 0.35, -0.12, -1.59], ["N", 0.82, 1.22, 0.73], ["N", 0.38, -1.43, 0.73], ["Si", -0.04, -1.65, -2.42], ["Si", -0.04, -1.63, 2.44], ["Si", 1.24, 1.11, 2.44], ["Si", 1.28, 1.14, -2.42], ["Si", 1.3, -2.73, -0.01], ["Si", 1.25, 2.78, -0.01], ["Si", -3.17, 0.0, -0.01], ["N", 0.32, -0.12, 3.18], ["N", 0.89, 2.64, -1.67], ["O", -1.61, -1.94, -2.16], ["N", 0.91, -2.86, -1.67], ["O", -1.61, -1.97, 2.6]], "-1": [["O", -1.0, -1.0, 0.75], ["N", 1.29, 0.4, 1.1], ["N", 0.82, -0.91, -1.28], ["Si", 1.87, 1.88, 0.4], ["N", 1.61, 1.76, -1.3], ["Si", 1.89, 0.21, -2.04], ["Si", -2.61, -1.03, 0.43], ["N", 1.09, -2.46, 1.21], ["Si", 0.58, -2.51, -1.93], ["Si", 1.76, 0.13, 2.75], ["O", -0.94, 2.64, -1.83], ["N", -2.96, -1.12, -1.25], ["N", 0.96, 3.12, 1.16], ["O", -0.99, -2.92, -1.75], ["N", -3.42, 0.28, 1.18], ["Si", 0.63, 2.98, -2.04]], "-3": [["N", 0.73, -0.16, -1.58], ["N", 0.77, -1.44, 0.84], ["Si", -2.21, -0.24, 0.35], ["O", -1.25, -0.36, 1.96], ["N", 2.03, 1.34, 1.03], ["Si", 0.51, -1.7, -2.28], ["Si", 0.27, -1.43, 2.52], ["Si", 1.74, 1.1, -2.2], ["O", -1.03, -2.18, -2.14], ["Si", 1.79, -2.69, 0.2], ["N", -2.92, -0.26, -1.42], ["N", 1.45, 2.61, -1.44], ["Si", 1.95, 2.76, 0.24], ["Si", 1.98, 1.12, 2.64], ["N", -2.91, -1.72, 0.98], ["N", 0.96, -0.08, 3.41]], "-5, not settled": [["N", 1.74, -0.43, -0.18], ["Si", -1.26, -0.29, 1.83], ["Si", -1.3, -1.81, -0.58], ["N", -2.34, -0.56, 0.27], ["Si", 1.61, -2.04, -0.75], ["O", 0.13, -2.75, -0.68], ["Si", 2.83, 0.79, -0.68], ["Si", -2.88, 0.73, -0.64], ["O", -0.07, -0.12, 3.05], ["O", 0.12, 0.08, -3.07], ["O", 0.01, 3.33, -0.51], ["N", -2.5, 2.29, 0.09], ["N", 2.49, 2.33, 0.02], ["N", -1.8, -1.77, -2.32], ["Si", -1.46, -0.29, -3.09], ["N", -2.39, 0.94, -2.31]]}}}, "notes": {"on all the methods": ["Charges from +1 to −5 were calculated, in a supercell of 80 atoms whose images lie 10.4 Å apart. There, at one mean-value k-point, away from Γ, VASP relaxed 121 defect structures with PBEsol, and then, with r²SCAN, the best at each charge that the defect held. A relaxation stops, often at its first step in the second functional, once it is predicted to gain under 4 meV more in the first or 8 meV in the second (16 after its first step), and that gain is counted. One that runs out of steps may have up to 50 meV left. The size correction (after Kumagai and Oba) uses a static permittivity of 5.4 to 6.5 by axis. Of the structures in PBEsol, 64 began from random distortions, at charges of +1, −1, −2, −3, −4 and −5, and one of these came to no usable end. Where PBEsol left other forms near the best there, the lowest few were relaxed in r²SCAN too. Last, 15 in PBEsol began from the best structure of a nearby charge. That stage found no clearly lower state that is counted. Since the first supercell's size can decide between close structures, two more of them, at a charge of −3, were relaxed in r²SCAN in a larger one too. No clearly lower state came of that.", "At a charge of −5 it has moved so far that it is really an interstitial beside a vacancy.", "Only the nearest neighbours are listed, so longer bonds may be left out.", "Every value leaves out spin–orbit coupling, which in r²SCAN hardly changes the host's gap.", "The host was relaxed with its symmetry kept. On a coarser k-mesh that both codes took, VASP's gap with the supercell's PAW files differs from our DFT code's in HSE06 by +0.005 eV (+0.1%), and in DD-RSH-CAM by +0.015 eV (+0.2%).", "DD-RSH-CAM's share of exact exchange comes from the electronic permittivity in r²SCAN, and wasn't made self-consistent. Fitted to the screening in the random-phase approximation on r²SCAN's bands, its inverse range is 1.41 Å⁻¹.", "The search can still miss a lower structure. In 91 settled defects of a random sample, twelve further random starting structures at each charge that they held lowered the least energy at some Fermi level by over 0.1 eV in 11, in r²SCAN's first supercell. The median of those falls was 0.4 eV (17% of the gap), and the largest 1.9 eV. Counting unstable charges too, 27 of 424 states fell by over 0.1 eV. This record's values include no such further random structures.", "To scale any error here, 0.1 eV is 1.5% of this crystal's gap in HSE06. The tests and other runs of ours that the methods' notes cite mostly used earlier builds of the programs."], "on r²SCAN": ["Aligned by the mean electrostatic potential, HSE06's valence-band top lies 0.72 eV below r²SCAN's, and its conduction-band bottom 0.27 eV above r²SCAN's, whose gap is 5.63 eV with the supercell's settings. Unless it is said below, a deep level stays put while those edges move, so its depth changes by that edge's shift.", "With r²SCAN, VASP also relaxed the states that are stable or nearly so in a larger supercell, of 160 atoms whose images lie 13.2 Å apart, and corrected them likewise. That changed their energies by −0.04 eV at +1, +0.06 eV at 0, −0.03 eV at −1, −0.04 eV at −2, −0.19 eV at −3, −0.11 eV at −4 and −0.35 eV at −5. The results include those changes, while the structures and the relaxation that follows a capture are the first cell's. Any other charge takes the change of the nearest one that was repeated. Counting from the valence-band top, the first cell alone gave (+1/−1) at 4.71 eV; (−1/−3) at 5.98 eV; (−3/−5) at 6.46 eV. Not all of that is settled.", "The level (+1/−1) takes more than one electron at once (negative U), and there the charge 0 lies 0.63 eV higher. The level (−1/−3) takes more than one electron at once (negative U), and there the charge −2 lies 0.47 eV higher.", "At a charge of +1, it has 1 O at 1.56 Å and 3 N at 1.64 Å, where Si had 1 O at 1.62 Å and 3 N at 1.72 Å. At a charge of −1, it has 1 O at 1.60 Å and 2 N at 1.75 to 1.77 Å, where Si had 1 O at 1.62 Å and 3 N at 1.72 Å (of which 1 N is now 2.95 Å away), and lies 1.2 Å off the site. At a charge of −3, it has 2 N at 1.74 to 1.84 Å, where Si had 1 O at 1.62 Å and 3 N at 1.72 Å (of which 1 O is now 2.35 Å away and 1 N is now 2.64 Å away), and lies 0.6 Å off the site, and one O atom has moved 1.6 Å off its site. At a charge of −5, it has 1 N at 1.80 Å, where Si had 1 O at 1.62 Å and 3 N at 1.72 Å (of which 1 O is now 3.06 Å away and 2 N are now 3.52 to 3.84 Å away), and lies 2.4 Å off the site, and one O atom has moved 1.1 Å off its site.", "At a charge of −3 the defect can capture a hole from the valence-band top, which frees 5.43 eV. The atoms then move, by 3.5 amu^½ Å in mass-weighted distance, and give 1.26 eV to phonons, so the emission peaks at 4.17 eV. Of that relaxation, 0.28 eV is the correction for the cell's size, mostly for the ions' polarisation beyond it. The motion and its forces are only those within the cell. By the forces that set off that motion, the phonons' mean energy is 69 meV, and so the Huang–Rhys factor is 18. That makes the band 0.70 eV wide at half its height in the cold, and 0.74 eV at 300 K. The two states' parabolas cross 3.5 eV up, which is the classical barrier to capture without light. Any error in HSE06's gap passes into these energies. This capture is at the level (−2/−3), 5.43 eV above the valence-band top and 1.18 eV below the conduction-band bottom. That isn't among the levels above, since the state at a charge of −2 misses being stable by 0.47 eV where it comes nearest. In that state, with one unpaired electron and 72% of the atoms' spin on one P and one N, it has 3 N at 1.72 to 2.09 Å, where Si had 1 O at 1.62 Å and 3 N at 1.72 Å (of which 1 O is now 2.36 Å away), and lies 0.5 Å off the site, and one O atom has moved 1.6 Å off its site. Stiff modes rule the phonons' mean energy, so the Huang–Rhys factor is a lower bound. The hole is taken from its band's edge, though by this method it first traps itself in this crystal, by 0.26 eV, which would lower the zero-phonon line by as much. In our tests of an earlier version of this method in GaN, emission peaks were 0.15 to 0.9 eV too low, or 4 to 26% of its gap.", "At a charge of −5 the correction for the cell's size is 7.2 eV. It takes the charge as a point, and hasn't been tested here at so high a charge, so what rests on that state is less sure than usual.", "At a charge of −5, but for the move of the conduction-band bottom to HSE06's, electrons are bound hardly more deeply than in the perfect crystal, if at all, and may lie on the host. So that charge isn't counted. Whether a charge more negative than −3 is stable isn't known, since that turns on an energy that this method can't give.", "These numbers aren't settled, and are only for information. With the Fermi level at the valence-band top, the formation energy came out at 26.14 eV at a charge of −4 and 32.05 eV at −5. Counted from the valence-band top, the runs put the level (−3/−5) at 6.38 eV.", "N₂ and O₂ are taken as no richer than at 1000 K and 1 bar, and all else is at 0 K. With the Fermi level less than 1.96 eV above the valence-band top, or less than 0.19 eV below the conduction-band bottom, its energy is below zero, so it would form until it had pushed the Fermi level back.", "The size correction reaches 2.5 eV in the first supercell, so the energy at a charge of −3 is less sure. HSE06 often makes so wide a gap too narrow, by a few tenths of an eV or, in the widest, by over 2 eV, so levels may lie further from one edge or both than is given, and one just inside the true gap may be missed. The edges' error also passes into the formation energies of charged states, and of those with a shallow or localised carrier.", "The chemical potentials rest on energies at 0 K in r²SCAN, by our DFT code, of the elements, the host and any competing phases, each relaxed within its symmetry and searched for lower magnetic states in small cells. Those phases were picked from lists of known and predicted crystals by earlier calculations and learned potentials' estimates, so one may have been missed. Unmeasured cells that seem to be only the host with a little of the guest weren't counted."], "on HSE06": ["Our DFT code then relaxed the perfect cell and seven of the defect's structures in HSE06, on the same lattice. The perfect cell's atoms hardly moved. The valence-band top and the gap of 6.60 eV are HSE06's by our DFT code for the crystal's own cell, whose atoms were relaxed likewise, but on a k-mesh and with its symmetry kept. That narrowed the gap by 0.02 eV.", "The study in r²SCAN has these doubts. At a charge of −5, but for the move of the conduction-band bottom to HSE06's, electrons are bound hardly more deeply than in the perfect crystal, if at all, and may lie on the host. So that charge isn't counted. Whether a charge more negative than −3 is stable isn't known, since that turns on an energy that this method can't give. The hybrid started only from its structures, so a level beside a charge of −5 isn't settled here either.", "At each structure's end our DFT code searched for a lower electronic state, with the net spin free. The atoms were held in that search, so it can miss a state that is lower only once they have moved. For the states that count it found none more than 0.03 eV lower.", "With r²SCAN, VASP also relaxed the states that are stable or nearly so in a larger supercell, of 160 atoms whose images lie 13.2 Å apart, and corrected them likewise. That changed their energies by −0.04 eV at +1, +0.06 eV at 0, −0.03 eV at −1, −0.04 eV at −2, −0.19 eV at −3, −0.11 eV at −4 and −0.35 eV at −5. HSE06 wasn't run in that cell, and its energies at those charges are given the same changes. Any other charge takes the change of the nearest one that was repeated.", "As the Fermi level rises through the gap, the defect's charge seems to go from +1 to −1, then −3, then −5. (+1/−1) lies 4.67 eV above the valence-band top and 1.92 eV below the conduction-band bottom. It takes more than one electron at once (negative U), and there the charge 0 lies 0.72 eV higher. (−1/−3) lies 5.85 eV above the valence-band top and 0.75 eV below the conduction-band bottom. It takes more than one electron at once (negative U), and there the charge −2 lies 0.55 eV higher. (−3/−5) isn't settled, and came out 6.35 eV above the valence-band top and 0.24 eV below the conduction-band bottom. It takes more than one electron at once (negative U), and there the charge −4 lies 0.61 eV higher.", "Counting from the valence-band top, the study from r²SCAN's energies, in HSE06's gap of 6.62 eV on r²SCAN's structure, has (+1/−1) at 4.72 eV; (−1/−3) at 5.90 eV; (−3/−5) at 6.38 eV. Not all of that study's levels are settled.", "At a charge of +1, it has 1 O at 1.55 Å and 3 N at 1.64 Å, where Si had 1 O at 1.62 Å and 3 N at 1.72 Å. At a charge of −1, it has 1 O at 1.60 Å and 2 N at 1.76 Å, where Si had 1 O at 1.62 Å and 3 N at 1.72 Å (of which 1 N is now 2.97 Å away), and lies 1.2 Å off the site. At a charge of −3, it has 2 N at 1.74 to 1.83 Å, where Si had 1 O at 1.62 Å and 3 N at 1.72 Å (of which 1 O is now 2.34 Å away and 1 N is now 2.63 Å away), and lies 0.6 Å off the site, and one O atom has moved 1.6 Å off its site. At a charge of −5, it has 1 N at 1.80 Å, where Si had 1 O at 1.62 Å and 3 N at 1.72 Å (of which 1 O is now 3.04 Å away and 2 N are now 3.54 to 3.84 Å away), and lies 2.4 Å off the site, and one Si atom has moved 1.1 Å towards the defect's site.", "The defect's own relaxation in HSE06 gained 0.00 eV at +1, 0.01 eV at 0, 0.02 eV at −1, 0.03 eV at −2, 0.01 eV at −3, 0.01 eV at −4 and 0.01 eV at −5.", "That near the conduction-band bottom, and at so high a charge, (−3/−5) may not lie in the gap at all, given the error of the correction for the cell's size. At a charge of −5 the correction for the cell's size is 7.3 eV. It takes the charge as a point, and hasn't been tested here at so high a charge, so what rests on that state is less sure than usual.", "HSE06 often makes so wide a gap too narrow, by a few tenths of an eV or, in the widest, by over 2 eV, so levels may lie further from one edge or both than is given, and one just inside the true gap may be missed."], "on DD-RSH-CAM": ["Our DFT code then relaxed the perfect cell and seven of the defect's structures in DD-RSH-CAM, on the same lattice. The perfect cell's atoms moved by up to 0.09 Å, which gained 0.27 eV, and the defect's structures were given the same moves beforehand. The valence-band top and the gap of 8.13 eV are DD-RSH-CAM's by our DFT code for the crystal's own cell, whose atoms were relaxed likewise, but on a k-mesh and with its symmetry kept. That narrowed the gap by 0.09 eV. DD-RSH-CAM's share of exact exchange falls from 100% at short range to 31% at long range, which is the inverse of the crystal's electronic permittivity, and is half way between at 0.3 Å.", "The study in r²SCAN has these doubts. At a charge of −5, but for the move of the conduction-band bottom to HSE06's, electrons are bound hardly more deeply than in the perfect crystal, if at all, and may lie on the host. So that charge isn't counted. Whether a charge more negative than −3 is stable isn't known, since that turns on an energy that this method can't give. The hybrid started only from its structures, so a level beside a charge of −5 isn't settled here either.", "At each structure's end our DFT code searched for a lower electronic state, with the net spin free. The atoms were held in that search, so it can miss a state that is lower only once they have moved. For the states that count it found none more than 0.03 eV lower.", "With r²SCAN, VASP also relaxed the states that are stable or nearly so in a larger supercell, of 160 atoms whose images lie 13.2 Å apart, and corrected them likewise. That changed their energies by −0.04 eV at +1, +0.06 eV at 0, −0.03 eV at −1, −0.04 eV at −2, −0.19 eV at −3, −0.11 eV at −4 and −0.35 eV at −5. DD-RSH-CAM wasn't run in that cell, and its energies at those charges are given the same changes. Any other charge takes the change of the nearest one that was repeated.", "As the Fermi level rises through the gap, the defect's charge seems to go from +1 to −1, then −3, then −5. (+1/−1) lies 5.79 eV above the valence-band top and 2.34 eV below the conduction-band bottom. It takes more than one electron at once (negative U), and there the charge 0 lies 0.80 eV higher. (−1/−3) lies 7.17 eV above the valence-band top and 0.96 eV below the conduction-band bottom. It takes more than one electron at once (negative U), and there the charge −2 lies 0.55 eV higher. (−3/−5) isn't settled, and came out 7.34 eV above the valence-band top and 0.78 eV below the conduction-band bottom. It takes more than one electron at once (negative U), and there the charge −4 lies 0.57 eV higher.", "Counting from the valence-band top, the study from r²SCAN's energies, in HSE06's gap of 6.6 eV, has (+1/−1) at 4.72 eV; (−1/−3) at 5.90 eV; (−3/−5) at 6.38 eV. That puts (+1/−1) 1.90 eV, (−1/−3) 0.71 eV and (−3/−5) 0.23 eV below HSE06's conduction-band bottom. Not all of that study's levels are settled.", "At a charge of +1, it has 1 O at 1.54 Å and 3 N at 1.64 Å, where Si had 1 O at 1.61 Å and 3 N at 1.72 Å. At a charge of −1, it has 1 O at 1.58 Å and 2 N at 1.75 Å, where Si had 1 O at 1.61 Å and 3 N at 1.72 Å (of which 1 N is now 2.99 Å away), and lies 1.2 Å off the site. At a charge of −3, it has 2 N at 1.74 to 1.83 Å, where Si had 1 O at 1.61 Å and 3 N at 1.72 Å (of which 1 O is now 2.34 Å away and 1 N is now 2.64 Å away), and lies 0.6 Å off the site, and one O atom has moved 1.6 Å off its site. At a charge of −5, it has 1 N at 1.79 Å, where Si had 1 O at 1.61 Å and 3 N at 1.72 Å (of which 1 O is now 3.01 Å away and 2 N are now 3.58 to 3.83 Å away), and lies 2.4 Å off the site, and one Si atom has moved 1.1 Å towards the defect's site.", "The defect's own relaxation in DD-RSH-CAM gained 0.01 eV at +1, 0.03 eV at 0, 0.07 eV at −1, 0.40 eV at −2, 0.17 eV at −3, 0.17 eV at −4 and 0.17 eV at −5.", "At a charge of −5 the correction for the cell's size is 7.4 eV. It takes the charge as a point, and hasn't been tested here at so high a charge, so what rests on that state is less sure than usual.", "In our tests on oxides of Zn, Cd or main-group metals, DD-RSH-CAM's gap was usually wider than the measured one, in nine of them by 0.7 eV on average. So this gap may be too wide, and levels may lie nearer one edge or both than is given."]}, "run_times": ["HSE06 single point, with a search for lower states, in our DFT code (80 atoms): 199 s on 8 vCPUs (AMD EPYC).", "HSE06 relaxation, with a search for lower states, in our DFT code, 5 runs (80 atoms): 94 to 431 s each on 8 vCPUs (AMD EPYC, Intel Xeon).", "HSE06 band edges of the host in our DFT code (10 atoms): 11 s on 16 vCPUs (AMD EPYC).", "HSE06 relaxation of the host's own cell in our DFT code (10 atoms): 100 s on 8 vCPUs (Intel Xeon).", "HSE06 band edges of the host in our DFT code (10 atoms): 27 s on 8 vCPUs (Intel Xeon).", "HSE06 relaxation, with a search for lower states, in our DFT code, 3 runs (80 atoms): 13 to 20 s each on one H200.", "DD-RSH-CAM single point, with a search for lower states, in our DFT code (80 atoms): 254 s on 8 vCPUs (AMD EPYC).", "DD-RSH-CAM relaxation, with a search for lower states, in our DFT code, 6 runs (80 atoms): 207 to 1,559 s each on 8 vCPUs (AMD EPYC, Intel Xeon).", "DD-RSH-CAM band edges of the host in our DFT code (10 atoms): 16 s on 16 vCPUs (AMD EPYC).", "DD-RSH-CAM relaxation of the host's own cell in our DFT code (10 atoms): 52 s on 8 vCPUs (AMD EPYC).", "DD-RSH-CAM band edges of the host in our DFT code (10 atoms): 79 s on 8 vCPUs (Intel Xeon).", "DD-RSH-CAM relaxation, with a search for lower states, in our DFT code, 3 runs (80 atoms): 19 to 30 s each on one H200.", "HSE06 single point of a reference in our DFT code, 2 runs (2 to 4 atoms): 11 to 20 s each on 8 vCPUs (AMD EPYC).", "r²SCAN single point, with a search for lower states, in our DFT code, 5 runs (80 atoms): 37 to 115 s each on 8 vCPUs (AMD EPYC, Intel Xeon).", "r²SCAN single point of a reference in our DFT code, 2 runs (2 to 4 atoms): 3 s each on 8 vCPUs (AMD EPYC).", "G₀W₀ of the host in our DFT code (10 atoms): 10 s on 16 vCPUs (AMD EPYC).", "G₀W₀ of a doped supercell in our DFT code, 4 runs (80 atoms): 41 to 103 s each on 16 vCPUs (AMD EPYC)."]}